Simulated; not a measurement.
{"formula": "BaBeTh2N4", "space_group": "Cmcm", "property": "Bader charges", "method": {"name": "r²SCAN, with Bader's analysis of the density", "program": "our DFT code", "known_error": "In our tests on over 100 crystals, our DFT code's and VASP's mean charges of an element differed by 0.01 e in the median, and by about 0.3 e at most, in perchlorates, where our DFT code's match a calculation with all the electrons."}, "notes": ["Sites are numbered by element in the order of the structure's list, and are given only where an element's atoms differ by 0.05 e or more.", "A Bader charge is not an oxidation state: in a salt it's usually smaller, and in an alloy it also counts how the atoms share the space.", "Our own script averages the atoms' charges, and gives any maximum of the density on a bond between two like atoms of a non-metal or metalloid to those atoms.", "The values leave out spin–orbit coupling.", "The remaining notes are on the crystal's structure and ground state.", "The gap in r²SCAN is typically 20 to 30% too narrow, by our tests.", "With spin–orbit coupling a gap in r²SCAN is usually too narrow, so it needn't be nearer the real one than the gap without."], "values": {"mean_charges_e": {"Ba": 1.4, "Be": 1.68, "Th": 2.38, "N": -1.96}, "charges_of_unlike_sites_e": {"N1": -1.85, "N2": -1.91, "N3": -2.04}, "mean_basin_volumes_Å3": {"Ba": 24.6, "Be": 2.0, "Th": 19.1, "N": 17.1}}, "structure": {"cell": {"a": 3.704, "b": 12.376, "c": 11.62}, "sites": [["Ba", "4c", 0, 0.0937, 0.25], ["Be", "4c", 0, 0.8072, 0.25], ["Th", "8f", 0, 0.3671, 0.0579], ["N", "4a", 0, 0, 0], ["N", "4c", 0, 0.4112, 0.25], ["N", "8f", 0, 0.2505, 0.6199]], "relaxed_in": "r²SCAN", "starting_structure": "a calculated one from the Alexandria database"}, "ground_state": {"method": "r²SCAN", "program": "our DFT code", "energy_above_hull_meV_per_atom": 7, "magnetic_order": "none"}, "run_times": {"this_property": ["Our DFT code, r²SCAN single point with Bader charges (16 atoms, 180 k-points): 22 s on 4 vCPUs (AMD EPYC)."]}}